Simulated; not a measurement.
{"formula": "WMoTe3Se", "space_group": "P-6m2", "property": "Bader charges", "method": {"name": "r²SCAN+rVV10, with Bader's analysis of the density", "program": "our DFT code", "known_error": "In our tests on over 100 crystals, our DFT code's and VASP's mean charges of an element differed by 0.01 e in the median, and by about 0.3 e at most, in perchlorates, where our DFT code's match a calculation with all the electrons."}, "notes": ["Sites are numbered by element in the order of the structure's list, and are given only where an element's atoms differ by 0.05 e or more.", "A Bader charge is not an oxidation state: in a salt it's usually smaller, and in an alloy it also counts how the atoms share the space.", "Our own script averages the atoms' charges, and gives any maximum of the density on a bond between two like atoms of a non-metal or metalloid to those atoms.", "The values leave out spin–orbit coupling.", "The remaining notes are on the crystal's structure and ground state.", "With spin–orbit coupling a gap in r²SCAN+rVV10 is usually too narrow, so it needn't be nearer the real one than the gap without."], "caution": "The crystal's structure or ground state is in some doubt; see the notes after the results.", "values": {"mean_charges_e": {"W": 0.71, "Mo": 0.88, "Te": -0.34, "Se": -0.57}, "charges_of_unlike_sites_e": {"Mo1": 1.11, "Mo2": 0.66}, "mean_basin_volumes_Å3": {"W": 16.5, "Mo": 15.3, "Te": 29.4, "Se": 26.0}}, "structure": {"cell": {"a": 3.478, "c": 27.853}, "sites": [["W", "2g", 0, 0, 0.2429], ["Mo", "1c", "1/3", "2/3", 0], ["Mo", "1d", "1/3", "2/3", 0.5], ["Te", "2g", 0, 0, 0.4347], ["Te", "2h", "1/3", "2/3", 0.1774], ["Te", "2h", "1/3", "2/3", 0.3083], ["Se", "2g", 0, 0, 0.0576]], "relaxed_in": "r²SCAN+rVV10", "starting_structure": "a calculated one from the Alexandria database"}, "ground_state": {"method": "r²SCAN+rVV10", "program": "our DFT code", "energy_above_hull_meV_per_atom": 51, "magnetic_order": "none"}, "notes_on_the_results": {"notes": ["The remaining notes are on the crystal's structure and ground state.", "In r²SCAN+rVV10, a gap as narrow as this crystal's is often half the real one, or less."]}, "run_times": {"this_property": ["Our DFT code, r²SCAN+rVV10 single point with Bader charges (12 atoms, 242 k-points): 84 s on 4 vCPUs (Intel Xeon)."]}}